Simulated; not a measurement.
{"formula": "CaPtO3", "space_group": "R-3", "property": "relaxed structure and formation energy", "method": {"name": "r²SCAN", "program": "our DFT code", "known_error": "On oxides and halides in our tests, it missed measured formation enthalpies by 0.07 eV per atom and volumes by 1% on average. Its competing phases and elements may have used any of our builds. Put on one zero, their energies agreed within 0.13 meV per atom in nine of ten, but about one magnetic run in fifty ended in another state."}, "notes": ["A learned potential took the relaxation's first steps, and DFT finished it. No distortion of lower symmetry was looked for, except any that an order of spins or orbitals brings, so the crystal may be unstable against one.", "The values with spin–orbit coupling rest on a further run, with no atom moved. All the others leave it out. In our tests on six compounds, our DFT code and VASP differed by 0.01 eV per atom on average in the coupling's effect on the formation energy.", "The hull is built from a list of measured and predicted phases of these elements, in the same method. Most of those were relaxed by a learned potential and then loosely by DFT, which in a few left the potential's cell as it was.", "In our tests the cohesive energies of 22 transition metals missed by 0.4 eV per atom on average, and a compound carries its elements' errors in proportion.", "The formation energy is relative to fcc Ca, fcc Pt and O₂ molecules.", "In our tests on compounds of Rh, Ir, Pd, Pt or Au with oxygen or a halogen, the gap in r²SCAN was typically 30 to 50% narrower than HSE06's, which may itself be too wide."], "values": {"formation_energy_eV_per_atom": -1.717, "energy_above_hull_meV_per_atom": 76, "cohesive_energy_eV_per_atom": 4.97, "band_gap_eV": 2.09, "gap_is_direct": false, "least_direct_gap_eV": 2.12, "density_g_per_cm3": 7.38, "volume_Å3_per_atom": 12.74, "magnetic_order": "none", "formation_energy_with_spin_orbit_eV_per_atom": -1.737, "band_gap_with_spin_orbit_eV": 2.06, "least_direct_gap_with_spin_orbit_eV": 2.09, "dimensions_of_bonding": 3, "is_polar": false, "nearest_neighbours_Å": {"Pt–O": 2.02, "Ca–O": 2.23}, "neighbours": {"Ca": "6 O (3 at 2.23 and 3 at 2.48 Å) [CaO₆ octahedron, uneven bonds, angles 71 to 102°]", "Pt": "6 O (3 at 2.02 and 3 at 2.06 Å) [PtO₆ octahedron, angles 79 to 98°]", "O": "2 Pt at 2.02 and 2.06 Å and 2 Ca at 2.23 and 2.48 Å"}, "shortest_distances_of_other_pairs_Å": {"Ca–Pt": 3.01, "Pt–Pt": 3.14, "Ca–Ca": 3.26}, "lowest_mixture_of_other_formulas": [{"formula": "Ca2Pt3O8", "space_group": "R-3m", "share_of_atoms": 0.65, "formation_energy_eV_per_atom": -1.543, "structure_is_from": "the Materials Project"}, {"formula": "Ca2PtO4", "space_group": "Pbam", "share_of_atoms": 0.35, "formation_energy_eV_per_atom": -2.213, "structure_is_from": "OQMD"}], "energy_above_that_mixture_meV_per_atom": 60}, "measured": ["Measured on CaPtO3 (Cmcm): volume 11.40 Å³/atom (diffraction)."], "structure": {"cell": {"a": 5.434, "c": 14.948}, "sites": [["Ca", "6c", 0, 0, 0.1375], ["Pt", "6c", 0, 0, 0.3386], ["O", "18f", 0.0162, 0.3765, 0.9274]], "relaxed_in": "r²SCAN", "before_relaxation": {"source": "a calculated one from the Open Quantum Materials Database", "space_group": "R-3", "cell": {"a": 5.465, "c": 14.85}, "sites": [["Ca", "6c", 0, 0, 0.137], ["Pt", "6c", 0, 0, 0.3391], ["O", "18f", 0.0161, 0.3755, 0.9264]]}}, "notes_on_the_results": {"notes": ["Through its 6 O, Ca shares a face with 1 Pt, edges with 3 Ca, and corners with 9 Pt. Through its 6 O, Pt shares a face with 1 Ca, edges with 3 Pt, and corners with 9 Ca.", "The crystal lies 76 meV per atom above another structure of this formula, a measured one (COD 9010961) in space group Cmcm. That structure has a formation energy of −1.793 eV per atom and 11.4 Å³ per atom, and is listed with 10 atoms in its primitive cell. On its own mesh of k-points, that structure's gap is 1.7 eV in r²SCAN.", "No moments survive from a start with parallel spins.", "The band gap is indirect, from a point near k = (0.59, −0.16, 0.11) to a point near k = (0.72, −0.39, 0.11). At their nearest, the two edges' k-points lie 0.27 Å⁻¹ apart. The least direct gap lies at a point near k = (0.23, 0.39, 0.03). Here k is in the reciprocal axes of the conventional cell."]}, "run_times": {"relaxation_and_ground_state": ["The learned potential PET-MAD, first guess at the structure, which DFT may not use (10 atoms): 16 s on 4 vCPUs (AMD EPYC).", "Our DFT code, r²SCAN single point, 3 runs (10 atoms): from 7 s (4×4×4 k-mesh) to 17 s (81 k-points, spin-polarised) on 4 vCPUs (Intel Xeon), summing to 36 s.", "Our DFT code, r²SCAN relaxation (10 atoms, 81 k-points, 6 steps): 25 s on 4 vCPUs (Intel Xeon).", "Our DFT code, r²SCAN single point with band energies, 3 runs (10 atoms, 81 k-points): from 9 s (bands at 19 k-points) to 12 s (bands at 57 k-points) on 4 vCPUs, summing to 33 s.", "Our DFT code, r²SCAN+SOC single point with band energies (10 atoms, 4×4×4 k-mesh, bands at 12 k-points): 5 s on 16 vCPUs (Intel Xeon).", "Together these used 8.7 vCPU-minutes."]}}